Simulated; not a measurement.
{"formula": "Zr3GeO8", "space_group": "I-42m", "property": "surface energy and band edges", "of": {"face": "(1 0 1)", "terminations": ["O, with Zr at 0.24 Å beneath it as cut", "O, with Zr at 0.16 Å beneath it as cut"]}, "method": {"name": "r²SCAN on a slab, with HSE06 for the band edges that are marked so", "program": "dft", "known_error": "In our tests on ten faces, ionisation energies were on average 0.4 eV off in HSE06 and 0.8 in r²SCAN, and up to 1.1 and 1.7 too low (MgO), and seven faces' affinities 0.3 and 0.4 eV off on average, and up to 0.9 and 1.2; the surface energy is untested."}, "notes": ["The band edges are the crystal's own, and leave out the face's states in the gap, which either side may hold.", "The cut breaks 24.0 Zr–O (2.05 to 2.46 Å) bonds per nm², for the two new faces together.", "The slab's two sides differ, so its energy and stress are their means, and any pair of numbers is in the order of the terminations.", "The slab is bare and stoichiometric. A learned potential (PET-OMat) chose its cut and starting positions, from which r²SCAN relaxed it, with its middle held. A reconstruction may have been missed.", "The remaining notes are on the crystal's structure and ground state.", "The gap in r²SCAN is typically 20 to 30% too narrow, by our tests."], "values": {"mean_surface_energy_J_per_m2": 1.67, "ionisation_energy_eV": [6.56, 6.77], "electron_affinity_eV": [1.96, 2.17], "ionisation_energy_hse06_eV": [7.28, 7.51], "electron_affinity_hse06_eV": [1.55, 1.79], "filled_surface_states_above_valence_top_eV": 0.15, "empty_surface_states_below_conduction_bottom_eV": 0.38, "mean_tensile_surface_stress_averaged_over_directions_N_per_m": 1.9, "outer_atoms_move_out_from_slab_middle_A": [{"O": 0.07}, {"O": 0.21}]}, "structure": {"cell": {"a": 5.015, "c": 10.493}, "sites": [["Zr", "2a", 0, 0, 0], ["Zr", "4d", 0, 0.5, 0.25], ["Ge", "2b", 0, 0, 0.5], ["O", "8i", 0.1961, 0.1961, 0.1598], ["O", "8i", 0.2132, 0.2132, 0.4113]], "relaxed_in": "r²SCAN", "starting_structure": "a measured one from the Crystallography Open Database", "slab": {"atoms": 60, "thickness_A": 22.6, "surface_cell": {"a": 5.01, "b": 6.33, "gamma": 113.3}}}, "ground_state": {"method": "r²SCAN", "program": "dft", "energy_above_hull_meV_per_atom": 2, "magnetic_order": "none"}, "run_times": {"this_property": ["The learned potential PET-OMat, first guess at the structure, which DFT may not use (12 atoms): 7 s on 4 vCPUs (AMD EPYC).", "The learned potential PET-OMat, screening and relaxations of candidate slabs, 3 runs (at most 128 atoms): from 2.4 min (1 face) to 9.8 min (12 faces) on 16 vCPUs (AMD EPYC), summing to 15 min.", "r²SCAN single point, 9 runs: from 4 s (12 atoms, 80 k-points) to 33 s (36 atoms, 16 k-points, cell with vacuum) on 4 vCPUs (AMD EPYC), summing to 2.3 min.", "r²SCAN single point, 6 runs (cell with vacuum): from 17 s (48 atoms, 12 k-points) to 94 s (72 atoms, 12 k-points) on 16 vCPUs (AMD EPYC), summing to 5.0 min.", "r²SCAN relaxation in a fixed cell, 6 runs (cell with vacuum): from 19 s (24 atoms, 16 k-points, 4 steps) to 5.1 min (60 atoms, 12 k-points, 11 steps) on 16 vCPUs (AMD EPYC), summing to 14 min.", "r²SCAN single point with band energies, 3 runs (cell with vacuum): from 25 s (36 atoms, 16 k-points, bands at 24 k-points) to 4.0 min (60 atoms, 16 k-points, bands at 29 k-points) on 16 vCPUs (AMD EPYC), summing to 6.2 min.", "r²SCAN single point with band energies (12 atoms, 75 k-points, bands at 1 k-point): 3 s on 4 vCPUs (AMD EPYC).", "HSE06 single point with band energies (12 atoms, 75 k-points, bands at 4 k-points): 88 s on 16 vCPUs (Intel Xeon).", "HSE06 single point, 3 runs (cell with vacuum): from 66 s (24 atoms, 9 k-points) to 3.4 min (48 atoms, 4 k-points) on 16 vCPUs, summing to 6.9 min.", "Together these used 13 vCPU-hours.", "These runs were for 3 cuts of its faces together."]}}